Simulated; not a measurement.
{"formula": "YNi2P2", "space_group": "P4/nmm", "property": "optical response and colour of a metal", "method": {"name": "r²SCAN", "program": "dft", "known_error": "In our tests on 21 metals, its reflectance near 633 nm missed the measured one by 4 percentage points in the median, but by 19 to 28 in copper, TiN and AuAl₂, and in an earlier test by 38 in VN."}, "notes": ["The spectrum is that of independent particles, without local fields or spin–orbit coupling. The free electrons' damping isn't calculated, but taken as 0.1 eV. The transitions between bands are smeared by 0.1 eV, and their lifetimes, which would smooth peaks and dips, are left out.", "A reflectance is a flat surface's at normal incidence, and the colour is that of its mirror reflection in daylight. They and ε are means over polarisations. The film is free-standing and has that mean ε, and the sunlight is AM1.5G. The sphere is far smaller than the wavelength, and a value for a range is a mean over photon energy.", "The lowest plasmon is taken as the first energy at which ε₁ rises through zero with an ε₂ under 2, or under 5 if that zero is sharp. The strongest peak of energy loss can lie far higher. Over 8 eV ε₁ often grazes zero, so the plasmon can be many eV wide, and another zero could have counted. Its energy hasn't been tested against measurement."], "structure": {"origin_choice": 2, "cell": {"a": 3.969, "c": 9.002}, "sites": [["Y", "2c", 0.25, 0.25, 0.2519], ["Ni", "2a", 0.75, 0.25, 0], ["Ni", "2c", 0.25, 0.25, 0.6166], ["P", "2b", 0.75, 0.25, 0.5], ["P", "2c", 0.25, 0.25, 0.8694]], "relaxed_in": "r²SCAN", "starting_structure": "a calculated one from the Alexandria database"}, "values": {"unscreened_plasma_energy_of_free_electrons_eV": 3.99, "least_unscreened_plasma_energy_over_polarisations_eV": 3.06, "polarisation_of_plasmon_and_onset": "across c", "lowest_plasmon_eV": 18.87, "interband_onset_eV": null, "reflectance_percent": {"450 nm": 49, "550 nm": 48, "633 nm": 48, "650 nm": 47}, "permittivity_at_633_nm": {"ε1": 3.7, "ε2": 17}, "interband_ε2": {"0.5 eV": 40, "0.75 eV": 44, "1 eV": 41, "1.25 eV": 22, "1.5 eV": 16, "2 eV": 17, "3 eV": 12, "5 eV": 9.0}, "colour_CIELAB": {"L*": 75, "a*": -1, "b*": 0, "C*": 1}, "sunlight_absorbed_by_an_opaque_piece_percent": 45, "daylight_through_a_10_nm_film_percent": 26, "width_of_hyperbolic_range_eV": 0.0, "absorption_of_a_small_sphere_in_water_um2_per_um3": {"400 to 700 nm": 16, "700 to 1350 nm": 6.7}, "mean_interband_ε2_from_800_to_2500_nm": 32}, "ground_state": {"method": "r²SCAN", "program": "dft", "energy_above_hull_meV_per_atom": 30, "magnetic_order": "none"}, "notes_on_the_results": {"notes": ["The free electrons' plasma energy is 3.99 eV (4.4 across c and 3.1 along c). The plasmon is given for light polarised across c, where the crystal conducts best. That polarisation's ε₁ first rises through zero at 1.47 eV, but with an ε₂ of 17 that is too damped to count as a plasmon. The lowest zero that is sharp, or has little loss, is the plasmon at 18.87 eV.", "Up to 8 eV, the mean ε₂ of the transitions between bands has local peaks of 9.8 at 4.8 eV and 9.0 at 7.2 eV. For light polarised across c, the ε₂ of the transitions between bands is already over 1 at 0.3 eV, the lowest energy that is looked at, so no onset is given. A clear window, in which it stays under 1 just above the plasmon, is looked for only where the plasmon lies under 5 eV.", "At 633 nm, depending on the polarisation, it reflects 49% across c and 45% along c, a contrast of 3 points by the unrounded values.", "The absorption of a small sphere of it in water has no strong, clear peak between 0.5 and 5 eV, but rises to 47 μm² per μm³ by 5 eV. The sphere's plasmon needs ε₁ near −3.5 and a small ε₂.", "From 2.45 eV to 3.71 eV, ε₁ is negative for one polarisation and positive for another, and that is the widest of several such stretches. But to count as hyperbolic it has to be larger in size than ε₂ in both, and no such range is 0.05 eV wide. Within that stretch it comes nearest at 3.24 eV, where ε is −1.6 + 11i across c and 2.3 + 13i along c.", "The remaining notes are on the crystal's structure and ground state.", "The crystal lies 30 meV per atom above another structure of this formula, a measured one (COD 1538586) in space group I4/mmm."]}, "run_times": {"this_property": ["r²SCAN single point with independent-particle optics (10 atoms, 432 k-points, 133 bands, k·p interpolation between the k-points): 74 s on 4 vCPUs (AMD EPYC)."]}}